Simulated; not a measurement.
{"formula": "Mg3GaAs3", "space_group": "Pnma", "property": "spin–orbit splittings at the band edges", "method": {"name": "r²SCAN with spin–orbit coupling", "program": "dft", "known_error": "In our tests on 11 semiconductors with no atom heavier than tellurium, r²SCAN's split-off energies were typically 5% under the measured ones (in Carrier and Wei, arXiv:cond-mat/0403409), while its gaps are usually too narrow, and its spin splittings have had only one test against measurement (Sakano et al., arXiv:1205.3005)."}, "notes": ["The bands, and so the gap, were made self-consistent with spin–orbit coupling, with no atom moved.", "The crystal has an inversion, which with time reversal keeps every level twofold, so no band's spins are split."], "structure": {"cell": {"a": 11.072, "b": 3.917, "c": 12.992}, "sites": [["Mg", "4c", 0.0564, 0.25, 0.0982], ["Mg", "4c", 0.258, 0.25, 0.2869], ["Mg", "4c", 0.3344, 0.25, 0.0054], ["Ga", "4c", 0.0592, 0.25, 0.7013], ["As", "4c", 0.0443, 0.25, 0.3719], ["As", "4c", 0.1136, 0.25, 0.8888], ["As", "4c", 0.2676, 0.25, 0.6276]], "relaxed_in": "r²SCAN", "starting_structure": "a guess, made by putting other elements into another crystal's structure, and relaxing or resizing it with learned potentials"}, "values": {"r²SCAN_gap_without_the_coupling_eV": 0.72, "r²SCAN_gap_with_the_coupling_eV": 0.7, "valence_top_at": "Γ", "conduction_bottom_at": "Γ", "valence_spin_splitting_meV": 0, "valence_spin_splitting_coefficient_α_eV_Å": 0, "conduction_spin_splitting_meV": 0, "conduction_spin_splitting_coefficient_α_eV_Å": 0}, "ground_state": {"method": "r²SCAN", "program": "dft", "energy_above_hull_meV_per_atom": 115, "magnetic_order": "none"}, "notes_on_the_results": {"notes": ["Without the coupling, neither edge is a threefold level that lies clear of the other bands, so no split-off energy is given.", "The remaining notes are on the crystal's structure and ground state.", "At its size, the gap in r²SCAN is typically 20 to 40% too narrow, by our tests, and can be under half the real one."]}, "run_times": {"this_property": ["r²SCAN+SOC single point with band energies (28 atoms, 32 k-points, with a search for the band edges over many further k-points): 44 s on 16 vCPUs (Intel Xeon)."]}}